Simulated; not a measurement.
{"formula": "SrIn2Ge", "space_group": "P4/mmm", "property": "band gap", "method": {"name": "HSE06, without phonons or spin–orbit coupling", "program": "dft", "known_error": "In our tests HSE06 closed several narrow gaps, of up to 0.3 eV, and an optical one of 0.75 eV. A zero can also be false where the real crystal has a lower symmetry."}, "values": {"band_gap_eV": 0.0, "band_gap_with_spin_orbit_eV": null}, "structure": {"cell": {"a": 4.554, "c": 5.028}, "sites": [["Sr", "1a", 0, 0, 0], ["In", "2e", 0, 0.5, 0.5], ["Ge", "1c", 0.5, 0.5, 0]], "relaxed_in": "r²SCAN", "starting_structure": "a calculated one from the Alexandria database"}, "ground_state": {"method": "r²SCAN", "program": "dft", "energy_above_hull_meV_per_atom": 190, "band_gap_eV": 0.0, "magnetic_order": "none"}, "notes_on_the_results": {"notes": ["HSE06 with spin–orbit coupling wasn't run, since so plain a metal would have no gap with it either."]}, "run_times": {"this_property": ["HSE06 single point with band energies (4 atoms, 216 k-points, bands at 8 k-points): 17 s on 16 vCPUs (Intel Xeon)."]}}